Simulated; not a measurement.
{"formula": "Ag2NbO2(PO4)", "space_group": "C2/m", "property": "effective masses", "method": {"name": "r²SCAN without spin–orbit coupling or phonons, as the bare bands' conductivity masses, averaged over each edge's carriers at 300 K", "program": "The DFT code and BoltzTraP2 26.3.1", "known_error": "We have no test on bands as narrow as its holes', whose masses depend strongly on the functional, and whose real carriers often hop as small polarons, while in our tests the electrons' masses of 12 semiconductors were 8% off HSE06's."}, "notes": ["A carrier's mass is the harmonic mean over directions.", "The distance to the next band is the least at one k-point, among the states within 0.1 eV of the edge.", "Coordinates of k are in the reciprocal axes of the conventional cell.", "The remaining notes are on the crystal's structure and ground state.", "r²SCAN puts Cu's and Ag's filled d levels too high, so such a compound's gap is typically 0.8 to 1.5 eV too narrow, and can close."], "caution": "Some of these results are doubtful; see the notes after them.", "values": {"electron_mass_mₑ": 0.71, "electron_masses_by_direction_mₑ": {"at 2° from c": 0.53, "along b": 0.82, "at 2° from the normal to the bc plane": 0.92}, "electron_density_of_states_mass_mₑ": 0.7, "effective_density_of_conduction_states_at_300_K_per_cm3": 1.5e+19, "conduction_bottom_at": "Γ", "distance_to_the_next_conduction_band_eV": 0.4, "hole_mass_mₑ": 11, "hole_masses_by_direction_mₑ": {"along [101]": 10, "at 25° from the normal to the ab plane": 12, "along b": 12}, "hole_density_of_states_mass_mₑ": 15, "effective_density_of_valence_states_at_300_K_per_cm3": 1.5e+21, "valence_top_at": "zone-boundary point k = (1, 0, 0)", "distance_to_the_next_valence_band_eV": 0.01}, "structure": {"cell": {"a": 12.91, "b": 6.504, "c": 6.356, "beta": 87.28}, "sites": [["Ag", "8j", 0.1365, 0.2451, 0.1145], ["Nb", "4i", 0.387, 0, 0.408], ["P", "4i", 0.1512, 0, 0.6567], ["O", "4i", 0.0993, 0, 0.8761], ["O", "4i", 0.2709, 0, 0.6669], ["O", "4i", 0.3067, 0, 0.1871], ["O", "4i", 0.4782, 0, 0.705], ["O", "8j", 0.119, 0.1912, 0.5318]], "relaxed_in": "r²SCAN", "starting_structure": "a calculated one from the Open Quantum Materials Database"}, "ground_state": {"method": "r²SCAN", "program": "dft", "energy_above_hull_meV_per_atom": 26, "magnetic_order": "none"}, "notes_on_the_results": {"notes": ["HSE06 puts the valence top at zone-boundary point k = (0.5, 0.5, 0), so the holes' masses may differ from these."]}, "run_times": {"this_property": ["r²SCAN single point with band energies, 5 runs (20 atoms, 36 k-points): from 15 s (bands at 70 k-points) to 23 s (bands at 320 k-points) on 16 vCPUs (AMD EPYC), summing to 99 s.", "r²SCAN single point with band energies (20 atoms, 36 k-points, bands at 1 k-point): 13 s on 4 vCPUs (AMD EPYC).", "BoltzTraP2, band interpolation and Boltzmann transport (20 atoms, 7 bands, 466 irreducible k-points): 10 s on 4 vCPUs (AMD EPYC).", "Together these used 28 vCPU-minutes."]}}